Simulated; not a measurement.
{"formula": "K2TlRhCl6", "space_group": "R-3", "property": "band gap", "method": {"name": "HSE06, without phonons or spin–orbit coupling, but for the values that name the coupling", "program": "dft", "known_error": "In our tests on 13 compounds of Ru, Rh or Os without moments, to which it gave under 2.3 eV, HSE06's gap was always wider than the measured one, by 0.35 eV on average."}, "notes": ["If this gap lies between the filled and the empty d levels of Rh, excitations within that shell can absorb light far below it.", "The change that spin–orbit coupling makes to the gap is from HSE06 made self-consistent with it.", "In our tests on five halides of Tl or Pb, HSE06's gap with the coupling was 0.4 to 1.0 eV narrower than the measured one.", "Coordinates of k are in the reciprocal axes of the conventional cell."], "values": {"band_gap_eV": 2.94, "gap_type": "direct", "valence_top_at": "zone-boundary point k = (0.5, 0, 0.5)", "conduction_bottom_at": "zone-boundary point k = (0.5, 0, 0.5)", "least_direct_gap_eV": 2.94, "band_gap_with_spin_orbit_eV": 2.85, "gap_type_with_spin_orbit": "indirect, but nearly direct", "least_direct_gap_with_spin_orbit_eV": 2.87}, "structure": {"cell": {"a": 7.578, "c": 16.68}, "sites": [["K", "6c", 0, 0, 0.2613], ["Tl", "3a", 0, 0, 0], ["Rh", "3b", 0, 0, 0.5], ["Cl", "18f", 0.049, 0.2763, 0.5803]], "relaxed_in": "r²SCAN+rVV10", "starting_structure": "a calculated one from the Alexandria database"}, "ground_state": {"method": "r²SCAN+rVV10", "program": "dft", "energy_above_hull_meV_per_atom": 42, "band_gap_eV": 1.8, "band_gap_with_spin_orbit_eV": 1.7, "magnetic_order": "none"}, "run_times": {"this_property": ["HSE06 single point with band energies, 2 runs (10 atoms): 9 s (16 k-points, bands at 2 k-points) and 27 s (50 k-points, bands at 3 k-points) on 16 vCPUs (Intel Xeon).", "HSE06+SOC single point with band energies (10 atoms, 16 k-points, bands at 2 k-points): 2.0 min on 16 vCPUs (Intel Xeon).", "Together these used 42 vCPU-minutes."]}}